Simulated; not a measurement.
{"material": "amorphous Sc₁O₁.₂₉N₀.₁₄ on GaN", "family": "amorphous insulators on GaN and silicon carbide", "design": {"channel": "GaN", "host": "Sc", "guest": null, "share": 0.1, "nitrogen": 0.1}, "what": "one cell of amorphous Sc₁O₁.₂₉N₀.₁₄", "formula": "Sc44N6O57", "method": "Quenched from the melt with the learned potential PET-MAD, which also gave the vibrations, and relaxed with its cell in r²SCAN (our DFT code). The gap with vibrations is from one snapshot, so its difference from the gap at rest is noisy. A gap is at Γ. It passes over one filled level for every 20 anions, and up to as many empty ones that are spread over fewer than ten atoms. The number of empty levels that are passed over is 0 in r²SCAN, 0 in HSE06, and in dielectric-dependent PBE0 0 at rest and 1 in the snapshot. So those four gaps may not all end on the same level. With no empty level passed over in each, and the same filled ones, the gaps would be 3.45, 4.45, 4.92 and 4.41 eV. Our DFT code is version 0.2.0, and VASP is version 6.6.1, in our patched build r10. PET-MAD gives forces in two ways, as the gradient of its energy and by a quicker direct prediction, which needn't agree with it. This cell was quenched with the gradient, and the glasses in the method's own check against measurements with the direct forces. The optical permittivity is from r²SCAN in VASP.", "check_against_measurements": {"summary": "Barriers for holes were compared with 18 photoemission values from three groups, mostly of simple oxides on GaN. A change of insulator within one group's values was 0.63 eV off, against 1.03 eV for predicting no change, but among the metal oxides alone it was hardly better than predicting no change. Barriers for electrons failed the same check (1.6 eV off, no better than no change), and oxynitrides, the interface's own dipole and the other properties are unchecked.", "properties": {"barrier for holes": {"bar": "missed, with an error in a change of 0.63 eV, where 0.5 was allowed and predicting no change gives 1.03", "least_change_taken_as_resolved": "0.65 eV"}}, "failed": {"barrier for electrons": "an error in a change of 1.63 eV, against a bar of 0.50 and 1.60 for predicting no change"}}, "known_limit": "Against 12 measured cases on GaN and SiC, ten of this method's conduction edges were within about 0.8 eV, as often high as low. MgO's was about 3 eV too low, and that of an oxide of Al and Ti 1.5 eV too high. So a change in the barrier for electrons between insulators was no better than predicting none.", "caveats": ["By our own rule, a cell is partly crystallised if its cations' strongest Bragg peak is over half a perfect crystal's. Glassy ones have 0.15 to 0.4 of it, and some lie between.", "The hybrid's gaps of these glasses can miss those of real films by about 2 eV either way. Silica's is 9.9 eV against a measured 8.9 (Afanas'ev and Stesmans, 2000), and MgO's barriers on GaN are 2.3 eV for holes and 0.1 for electrons, against a measured 1.2 and 2.8 (Supardan and colleagues, 2019)."], "quench_ps": 14.1, "partly_crystallised": false, "density_g_cm3": 3.743, "optical_permittivity_zz": 4.606, "gap_ev": {"r2scan": 3.448, "hse06": 4.454, "dielectric_dependent_pbe0": 4.921, "dielectric_dependent_pbe0_with_vibrations": 4.606}, "cations": {"Sc": {"anions_around": 5.841, "median_bond_angstrom": 2.123}}, "largest_force_left_ev_angstrom": 0.024, "structure_from_learned_potential": {"lattice_angstrom": [[11.0, 0.0, 0.0], [0.0, 11.0, 0.0], [0.0, 0.0, 11.0]], "sites_fractional": [["Sc", 0.2099, 0.8428, 0.7783], ["Sc", 0.9609, 0.1939, 0.6396], ["Sc", 0.661, 0.121, 0.6648], ["Sc", 0.4884, 0.7678, 0.8139], ["O", 0.7754, 0.4438, 0.3486], ["Sc", 0.1145, 0.5974, 0.6128], ["Sc", 0.914, 0.19, 0.1791], ["Sc", 0.8432, 0.4266, 0.9462], ["O", 0.7183, 0.9502, 0.3565], ["O", 0.001, 0.515, 0.9893], ["O", 0.794, 0.8521, 0.6057], ["Sc", 0.4788, 0.9797, 0.996], ["O", 0.7053, 0.5535, 0.5902], ["Sc", 0.2575, 0.5712, 0.3603], ["N", 0.6463, 0.7934, 0.1134], ["O", 0.2145, 0.9776, 0.3736], ["O", 0.3212, 0.4285, 0.2612], ["O", 0.0998, 0.5081, 0.2818], ["O", 0.3315, 0.6888, 0.7299], ["Sc", 0.4211, 0.2759, 0.2858], ["Sc", 0.3799, 0.7475, 0.5566], ["Sc", 0.1125, 0.3433, 0.8865], ["O", 0.0926, 0.7372, 0.1457], ["N", 0.2905, 0.9206, 0.6176], ["O", 0.352, 0.1117, 0.0415], ["Sc", 0.7387, 0.2823, 0.4399], ["Sc", 0.8151, 0.4261, 0.6782], ["Sc", 0.6628, 0.4074, 0.2015], ["O", 0.8722, 0.9108, 0.1258], ["Sc", 0.1136, 0.1494, 0.3794], ["Sc", 0.6273, 0.8599, 0.5057], ["O", 0.7978, 0.075, 0.797], ["O", 0.2053, 0.7067, 0.4903], ["O", 0.8874, 0.3333, 0.5413], ["O", 0.3495, 0.177, 0.5749], ["O", 0.0764, 0.2201, 0.0358], ["Sc", 0.1322, 0.8774, 0.506], ["O", 0.6658, 0.717, 0.3827], ["O", 0.4131, 0.6648, 0.9811], ["Sc", 0.8779, 0.9752, 0.455], ["Sc", 0.9957, 0.6712, 0.872], ["O", 0.6269, 0.6528, 0.8473], ["O", 0.409, 0.8854, 0.1423], ["O", 0.5492, 0.561, 0.1891], ["Sc", 0.3889, 0.2713, 0.9569], ["Sc", 0.161, 0.3369, 0.1829], ["O", 0.1943, 0.4636, 0.5067], ["Sc", 0.9272, 0.9238, 0.742], ["O", 0.5467, 0.0169, 0.581], ["N", 0.5242, 0.1822, 0.8251], ["Sc", 0.7438, 0.8944, 0.9886], ["O", 0.7982, 0.1238, 0.5397], ["O", 0.17, 0.4763, 0.7561], ["O", 0.4313, 0.6091, 0.433], ["O", 0.957, 0.3157, 0.7821], ["Sc", 0.54, 0.4835, 0.5073], ["Sc", 0.3032, 0.5602, 0.8595], ["O", 0.6492, 0.0585, 0.0529], ["O", 0.0795, 0.9701, 0.8406], ["O", 0.968, 0.0563, 0.3041], ["N", 0.2456, 0.2161, 0.8208], ["Sc", 0.2622, 0.7749, 0.0743], ["Sc", 0.637, 0.0629, 0.2388], ["Sc", 0.3854, 0.0197, 0.4785], ["O", 0.3259, 0.6635, 0.2096], ["Sc", 0.0306, 0.896, 0.2169], ["Sc", 0.171, 0.0777, 0.9594], ["N", 0.0127, 0.2882, 0.2882], ["O", 0.1773, 0.7051, 0.9151], ["O", 0.593, 0.9009, 0.8752], ["O", 0.0084, 0.0084, 0.5878], ["O", 0.5603, 0.3558, 0.3784], ["Sc", 0.4936, 0.7312, 0.2722], ["O", 0.9845, 0.8403, 0.3928], ["Sc", 0.6148, 0.634, 0.0282], ["Sc", 0.9988, 0.5899, 0.1635], ["O", 0.4484, 0.4392, 0.8955], ["Sc", 0.7063, 0.1834, 0.9215], ["N", 0.2494, 0.2, 0.2682], ["Sc", 0.77, 0.8021, 0.246], ["O", 0.961, 0.5601, 0.5278], ["O", 0.8671, 0.5666, 0.7871], ["O", 0.4983, 0.3264, 0.1227], ["O", 0.814, 0.2705, 0.0396], ["Sc", 0.7399, 0.6972, 0.7174], ["O", 0.2482, 0.4141, 0.0143], ["O", 0.8702, 0.6562, 0.2622], ["Sc", 0.3066, 0.0315, 0.2107], ["O", 0.7356, 0.2088, 0.2661], ["O", 0.458, 0.852, 0.4166], ["O", 0.104, 0.2479, 0.5392], ["O", 0.4242, 0.4271, 0.6338], ["Sc", 0.2589, 0.3307, 0.6268], ["O", 0.6515, 0.3068, 0.6075], ["O", 0.5547, 0.7568, 0.6407], ["Sc", 0.5447, 0.362, 0.7603], ["O", 0.1694, 0.9577, 0.1059], ["O", 0.8567, 0.7999, 0.8631], ["Sc", 0.3652, 0.0871, 0.7345], ["O", 0.4724, 0.0915, 0.3071], ["O", 0.3456, 0.9278, 0.8733], ["O", 0.0529, 0.758, 0.7026], ["Sc", 0.8095, 0.6008, 0.4262], ["O", 0.7165, 0.3591, 0.8306], ["Sc", 0.0269, 0.4042, 0.4343], ["Sc", 0.3926, 0.5034, 0.1135], ["O", 0.7447, 0.51, 0.0676]]}, "structure_after_r2scan": {"lattice_angstrom": [[11.0, 0.103, -0.129], [0.103, 11.071, 0.06], [-0.129, 0.06, 10.837]], "sites_fractional": [["Sc", 0.2169, 0.837, 0.7794], ["Sc", 0.9712, 0.1963, 0.637], ["Sc", 0.6659, 0.1222, 0.6745], ["Sc", 0.4882, 0.7645, 0.8129], ["O", 0.7943, 0.4531, 0.3419], ["Sc", 0.1181, 0.6033, 0.6112], ["Sc", 0.9176, 0.1915, 0.1741], ["Sc", 0.8442, 0.4268, 0.9498], ["O", 0.719, 0.9535, 0.3553], ["O", 0.0104, 0.4882, 0.9993], ["O", 0.8022, 0.8447, 0.5983], ["Sc", 0.487, 0.9513, 0.015], ["O", 0.7074, 0.5541, 0.5882], ["Sc", 0.2509, 0.5733, 0.3548], ["N", 0.6307, 0.8055, 0.0944], ["O", 0.2271, 0.9915, 0.3861], ["O", 0.3194, 0.429, 0.2615], ["O", 0.0898, 0.5174, 0.2769], ["O", 0.3334, 0.6814, 0.7247], ["Sc", 0.4198, 0.2771, 0.2883], ["Sc", 0.3849, 0.7466, 0.5542], ["Sc", 0.111, 0.3408, 0.8866], ["O", 0.0189, 0.7233, 0.0872], ["N", 0.3062, 0.9216, 0.6309], ["O", 0.3526, 0.0919, 0.0369], ["Sc", 0.7444, 0.2868, 0.4466], ["Sc", 0.816, 0.4253, 0.6849], ["Sc", 0.6753, 0.4011, 0.2006], ["O", 0.8539, 0.9276, 0.1214], ["Sc", 0.1178, 0.1536, 0.3732], ["Sc", 0.6317, 0.861, 0.506], ["O", 0.7768, 0.0705, 0.8309], ["O", 0.21, 0.7105, 0.485], ["O", 0.8916, 0.3388, 0.5443], ["O", 0.3537, 0.1805, 0.5774], ["O", 0.0658, 0.2142, 0.0329], ["Sc", 0.1394, 0.8824, 0.5082], ["O", 0.6576, 0.7212, 0.3746], ["O", 0.4172, 0.6538, 0.9806], ["Sc", 0.8842, 0.982, 0.4463], ["Sc", 0.9998, 0.6662, 0.9133], ["O", 0.6288, 0.6495, 0.8483], ["O", 0.4035, 0.872, 0.1617], ["O", 0.5545, 0.5546, 0.1845], ["Sc", 0.3876, 0.2618, 0.962], ["Sc", 0.1574, 0.3484, 0.1772], ["O", 0.1919, 0.468, 0.5024], ["Sc", 0.9444, 0.906, 0.7295], ["O", 0.5601, 0.0193, 0.5802], ["N", 0.5215, 0.1897, 0.8232], ["Sc", 0.7469, 0.9143, 0.9624], ["O", 0.806, 0.1262, 0.5491], ["O", 0.1736, 0.4669, 0.7504], ["O", 0.4305, 0.6117, 0.4255], ["O", 0.952, 0.3102, 0.7851], ["Sc", 0.5427, 0.4871, 0.5044], ["Sc", 0.3067, 0.5518, 0.8529], ["O", 0.6353, 0.0638, 0.0579], ["O", 0.086, 0.962, 0.8419], ["O", 0.9737, 0.0579, 0.2953], ["N", 0.2409, 0.2077, 0.8243], ["Sc", 0.2724, 0.7737, 0.0585], ["Sc", 0.6367, 0.0758, 0.243], ["Sc", 0.3943, 0.0216, 0.4835], ["O", 0.314, 0.6585, 0.1995], ["Sc", 0.013, 0.8794, 0.2022], ["Sc", 0.1672, 0.0734, 0.964], ["N", 0.0118, 0.2941, 0.2835], ["O", 0.1797, 0.6892, 0.9077], ["O", 0.5833, 0.9071, 0.8635], ["O", 0.0146, 0.0134, 0.5848], ["O", 0.5714, 0.3618, 0.3745], ["Sc", 0.4839, 0.73, 0.2756], ["O", 0.0005, 0.8523, 0.3899], ["Sc", 0.6197, 0.6371, 0.0306], ["Sc", 0.953, 0.5737, 0.169], ["O", 0.4465, 0.4321, 0.8982], ["Sc", 0.6873, 0.1927, 0.9364], ["N", 0.2484, 0.2022, 0.2538], ["Sc", 0.7514, 0.8126, 0.2349], ["O", 0.9623, 0.567, 0.5294], ["O", 0.8705, 0.5637, 0.7989], ["O", 0.4997, 0.3172, 0.1249], ["O", 0.789, 0.2899, 0.0611], ["Sc", 0.7454, 0.6954, 0.7233], ["O", 0.252, 0.4028, 0.012], ["O", 0.8752, 0.6892, 0.2779], ["Sc", 0.3056, 0.0267, 0.2148], ["O", 0.7419, 0.2109, 0.2767], ["O", 0.4579, 0.8544, 0.4189], ["O", 0.108, 0.2527, 0.5342], ["O", 0.4241, 0.4308, 0.627], ["Sc", 0.2587, 0.3362, 0.6237], ["O", 0.6561, 0.3091, 0.6112], ["O", 0.5594, 0.7551, 0.6394], ["Sc", 0.5427, 0.3646, 0.7598], ["O", 0.1648, 0.9386, 0.1131], ["O", 0.8573, 0.8008, 0.856], ["Sc", 0.3676, 0.0918, 0.7365], ["O", 0.4709, 0.094, 0.3104], ["O", 0.3445, 0.8823, 0.9069], ["O", 0.0647, 0.7739, 0.6814], ["Sc", 0.808, 0.6107, 0.4292], ["O", 0.7123, 0.3658, 0.8367], ["Sc", 0.0226, 0.4107, 0.4309], ["Sc", 0.3968, 0.4989, 0.1094], ["O", 0.7734, 0.5319, 0.0806]]}, "run_times": ["r²SCAN and HSE06 on the channel's crystal in our DFT code (4 atoms): 11 s on 16 vCPUs (Intel Xeon).", "melt and quench of the insulator on the channel with PET-MAD, 10 runs (291 atoms): 1,000 to 2,315 s each on 16 vCPUs (AMD EPYC, Intel Xeon).", "r²SCAN relaxation of the stack in our DFT code, 10 runs (381 atoms): 334 to 837 s each on 16 vCPUs (AMD EPYC, Intel Xeon).", "melt, quench and vibrations of the glass with PET-MAD, on its energy's gradient, 6 runs (107 atoms): 2,991 to 4,789 s each on 4 vCPUs (AMD EPYC).", "r²SCAN relaxation of the glass in our DFT code, 6 runs (107 atoms): 149 to 299 s each on 16 vCPUs (AMD EPYC, Intel Xeon).", "levels of the glass in our DFT code, once with HSE06 and twice with dielectric-dependent PBE0, 6 runs (107 atoms): 268 to 497 s each on 16 vCPUs (AMD EPYC, Intel Xeon)."]}